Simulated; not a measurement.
{"formula": "Rb2GaTiBr6", "space_group": "P2_1/c", "property": "Bader charges", "method": {"name": "r²SCAN+U+rVV10 (U = 1.4 eV on Ti), with Bader's analysis of the density", "program": "our DFT code", "known_error": "In our tests on over 100 crystals, our DFT code's and VASP's mean charges of an element differed by 0.01 e in the median, and by about 0.3 e at most, in perchlorates, where our DFT code's match a calculation with all the electrons."}, "notes": ["A Bader charge is not an oxidation state: in a salt it's usually smaller, and in an alloy it also counts how the atoms share the space.", "Our own script averages the atoms' charges, and gives any maximum of the density on a bond between two like atoms of a non-metal or metalloid to those atoms.", "The remaining notes are on the crystal's structure and ground state.", "In our tests on five chlorides and bromides, the gap in r²SCAN with a U was up to 1.5 eV too narrow.", "r²SCAN+U+rVV10 can choose the wrong magnetic order, or give one to a crystal that really has none.", "A U can give moments to a compound with one d electron that really has none, as it does the metal SrVO₃, and VO₂, whose ions really pair."], "structure": {"cell": {"a": 7.589, "b": 7.818, "c": 13.422, "beta": 125.39}, "sites": [["Rb", "4e", 0.2712, 0.0674, 0.7494], ["Ga", "2a", 0, 0, 0], ["Ti", "2d", 0.5, 0, 0.5], ["Br", "4e", 0.1953, -0.0002, 0.2672], ["Br", "4e", 0.2534, 0.684, 0.0368], ["Br", "4e", 0.3517, 0.221, 0.0314]], "relaxed_in": "r²SCAN+U+rVV10 (U = 1.4 eV on Ti)", "starting_structure": "a calculated one from the Alexandria database"}, "values": {"mean_charges_e": {"Rb": 0.86, "Ga": 0.71, "Ti": 1.8, "Br": -0.7}, "mean_basin_volumes_Å3": {"Rb": 29.1, "Ga": 21.7, "Ti": 10.5, "Br": 38.9}}, "ground_state": {"method": "r²SCAN+U+rVV10", "program": "our DFT code", "energy_above_hull_meV_per_atom": 56, "magnetic_order": "antiferromagnetic"}, "notes_on_the_results": {"notes": ["The remaining notes are on the crystal's structure and ground state.", "The spins lie 7.6 Å or more apart and hardly couple, so they would be paramagnetic at all but the lowest temperatures."]}, "run_times": {"this_property": ["Our DFT code, r²SCAN+U+rVV10 single point with Bader charges (40 atoms, 32 k-points, spin-polarised): 1.9 min on 16 vCPUs (Intel Xeon)."]}}